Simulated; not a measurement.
{"formula": "LiSbS2", "space_group": "C2/c", "property": "Seebeck coefficient against doping and temperature", "of": {"carriers": "electrons"}, "method": {"name": "Boltzmann equation at a constant relaxation time, on HSE06's bands with spin–orbit coupling, as our own script fitted them to its levels and r²SCAN's", "program": "The DFT code and BoltzTraP2 26.3.1", "known_error": "In our tests on 16 doped crystals with gaps under 1 eV in r²SCAN, it missed 66 measured coefficients by 20 μV/K in the median, and nine in ten by under 70."}, "notes": ["BoltzTraP2 interpolated the bands from 613 k-points that symmetry leaves distinct, and misses further points near the edges by about 3 meV.", "Each mass is that of one parabolic band with as many electrons and the same conductivity or Seebeck coefficient. Those are of the electrons alone, and count the undoped crystal's own among them.", "While one sign of carrier conducts, the coefficient depends on how the relaxation time changes with energy, and not on its length. The second set of values has scattering in proportion to the density of states, which in doped crystals missed measurements by more, nearly always falling short, and sometimes had the wrong sign.", "The highest power factor is sought among the dopings of 10¹⁷ to 10²¹ per cm³ that give the coefficient the carriers' own sign, and leave the Fermi level within 0.5 eV of the gap.", "Doping only moves the Fermi level in the static crystal's bands, which is crude at 10²¹ per cm³. Phonon drag and polarons are left out, and whether the crystal can be so doped or so heated isn't calculated.", "The remaining notes are on the crystal's structure and ground state.", "A real form can lie above another if it is made at high pressure or temperature. DFT can also misrank two forms, as r²SCAN puts rutile above anatase, and hcp Co above bcc."], "caution": "Some of these results are doubtful; see the notes after them.", "values": {"net_doping_per_cm3": [1e+18, 1e+19, 1e+20, 1e+21], "seebeck_coefficient_microvolt_per_K": {"300 K": [-534, -338, -157, -39], "600 K": [-624, -426, -234, -77], "900 K": [-617, -476, -281, -107]}, "seebeck_coefficient_with_scattering_by_density_of_states_microvolt_per_K": {"300 K": [-477, -285, -123, -22], "600 K": [-581, -384, -197, -50], "900 K": [-311, -431, -242, -78]}, "seebeck_coefficient_by_axis_microvolt_per_K": {"best conducting": {"300 K": [-523, -328, -152, -38], "600 K": [-619, -422, -230, -75], "900 K": [-618, -472, -278, -104]}, "second": {"300 K": [-553, -355, -165, -41], "600 K": [-632, -434, -239, -80], "900 K": [-630, -481, -286, -110]}, "third": {"300 K": [-503, -306, -123, -42], "600 K": [-593, -396, -208, -86], "900 K": [-261, -455, -269, -118]}}, "conductivity_over_relaxation_time_1e18_per_ohm_m_s": {"300 K": [0.086, 0.85, 8.2, 81], "600 K": [0.082, 0.82, 8.1, 80], "900 K": [0.088, 0.81, 8.1, 79]}, "conductivity_over_relaxation_time_by_axis_1e18_per_ohm_m_s": {"best conducting": {"300 K": [0.15, 1.5, 14, 130], "600 K": [0.14, 1.4, 14, 130], "900 K": [0.14, 1.3, 13, 130]}, "second": {"300 K": [0.098, 0.99, 10, 110], "600 K": [0.1, 1.0, 11, 110], "900 K": [0.11, 1.1, 11, 110]}, "third": {"300 K": [0.0055, 0.054, 0.44, 3.0], "600 K": [0.004, 0.04, 0.37, 3.1], "900 K": [0.0051, 0.035, 0.34, 3.2]}}, "undoped_seebeck_coefficient_microvolt_per_K": {"600 K": -38, "900 K": -77}, "undoped_seebeck_coefficient_with_scattering_by_density_of_states_microvolt_per_K": {"600 K": 652, "900 K": 422}, "undoped_seebeck_coefficient_by_axis_microvolt_per_K": {"best conducting": {"600 K": -100, "900 K": -114}, "second": {"600 K": -110, "900 K": -142}, "third": {"600 K": 695, "900 K": 497}}, "undoped_conductivity_over_relaxation_time_1e18_per_ohm_m_s": {"600 K": 0.00095, "900 K": 0.033}, "undoped_conductivity_over_relaxation_time_by_axis_1e18_per_ohm_m_s": {"best conducting": {"600 K": 0.0015, "900 K": 0.052}, "second": {"600 K": 0.0011, "900 K": 0.04}, "third": {"600 K": 0.00024, "900 K": 0.0079}}, "undoped_carriers_of_each_sign_per_cm3": {"600 K": 5500000000000000.0, "900 K": 2e+17}, "fermi_level_above_the_conduction_band_bottom_eV": {"300 K": [-0.09, -0.03, 0.05, 0.26], "600 K": [-0.24, -0.12, 0.01, 0.26], "900 K": [-0.41, -0.24, -0.05, 0.24]}, "conductivity_mass_in_electron_masses": {"300 K": [0.33, 0.33, 0.34, 0.35], "600 K": [0.34, 0.34, 0.35, 0.35], "900 K": [0.35, 0.35, 0.35, 0.36]}, "seebeck_mass_in_electron_masses": {"300 K": [1.4, 1.4, 1.4, 1.3], "600 K": [1.4, 1.4, 1.4, 1.3], "900 K": [1.4, 1.4, 1.4, 1.3]}, "highest_power_factor_over_relaxation_time_1e10_W_per_m_K2_s": {"300 K": 20, "600 K": 55, "900 K": 95}, "doping_at_that_power_factor_per_cm3": {"300 K": 1e+20, "600 K": 4e+20, "900 K": 6e+20}, "seebeck_coefficient_at_that_power_factor_microvolt_per_K": {"300 K": -136, "600 K": -138, "900 K": -143}, "gap_of_these_bands_eV": 0.92}, "structure": {"cell": {"a": 7.962, "b": 7.979, "c": 6.721, "beta": 126.03}, "sites": [["Li", "4e", 0, 0.1262, 0.25], ["Sb", "4e", 0, 0.6441, 0.25], ["S", "8f", 0.2288, 0.1531, 0.7422]], "relaxed_in": "r²SCAN", "starting_structure": "a calculated one from the Materials Project"}, "ground_state": {"method": "r²SCAN", "program": "dft", "energy_above_hull_meV_per_atom": 15, "magnetic_order": "none"}, "notes_on_the_results": {"notes": ["The bands are r²SCAN's, corrected by a fit to HSE06's own levels at 61 k-points. Near the edges the fit misses a point that is left out of it by about 2 meV, on average.", "The bands have a gap of 0.92 eV, against a gap of 0.59 eV in r²SCAN with spin–orbit coupling.", "Within 0.3 eV of their bottom, the conduction bands have minima at a point near k = (0.94, 0, −0.4) (2 valleys) and at the zone-boundary point k = (0, 1, 0) (one valley, 0.02 eV higher). Here k is in the reciprocal axes of the conventional cell. Valleys with a barrier of under 15 meV between them count as one.", "The undoped crystal's own electrons and holes change the coefficient by 10 μV/K or more up to 10¹⁸ per cm³ at 900 K, and the second set's often at heavier doping and lower temperature too. Those values hang on the gap, and on giving electrons and holes the same relaxation time.", "The undoped values hang on the gap, and the coefficient above all on the assumption that electrons and holes have the same relaxation time. At 600 and 900 K the two sets disagree even in its sign, so the bands alone don't settle it. At 600 K they hold only for a perfect crystal, since a real one's defects can outnumber so few carriers. At 300 K the gap is too wide for the sums to give them.", "The values without an axis are for grains of all orientations side by side. In so low a symmetry the axes are the conductivity's principal ones, which are found anew at each doping and temperature. It can conduct under 5% as well along the third as it does at best, so the coefficient there is of little use, and a few carriers of the other sign can set it.", "The remaining notes are on the crystal's structure and ground state.", "The crystal lies 15 meV per atom above another structure of this formula, one from our own calculations in space group Pnma.", "Without spin–orbit coupling, a narrow gap in r²SCAN of a compound of Sb, Te, Hg or Tl can be too wide as well as too narrow."]}, "run_times": {"this_property": ["r²SCAN+SOC single point with band energies, 8 runs (8 atoms, 5×5×5 k-mesh): from 5 s (bands at 11 k-points) to 27 s (bands at 133 k-points) on 16 vCPUs (AMD EPYC), summing to 2.2 min.", "Gaussian-process model of a hybrid's correction to the bands, 3 runs: 2 s each on 4 vCPUs (AMD EPYC), summing to 6 s.", "HSE06+SOC single point with band energies, 2 runs (8 atoms, 32 k-points, light settings): 57 s (bands at 20 k-points) and 69 s (bands at 28 k-points) on 16 vCPUs (AMD EPYC).", "BoltzTraP2, band interpolation and Boltzmann transport (8 atoms, 6 bands, 613 irreducible k-points): 33 s on 4 vCPUs (AMD EPYC).", "BoltzTraP2, band interpolation and search for valleys (8 atoms, 6 bands, 613 irreducible k-points): 30 s on 4 vCPUs (AMD EPYC).", "Together these used 74 vCPU-minutes."]}}